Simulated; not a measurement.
{"formula": "Y2Sc3Si4", "space_group": "Pnma", "property": "electric field gradients and quadrupole couplings", "method": {"name": "r²SCAN", "program": "dft", "known_error": "In our tests on 74 crystals, 83 quadrupole couplings of various elements lay typically 10% from the measured ones, and within 25% four times in five, though small ones can be far off."}, "notes": ["The gradients are for atoms at rest. Vzz is the tensor's principal value of largest size. A coupling is the size of eQVzz/h, for the isotope's tabulated quadrupole moment Q (Stone, IAEA, INDC(NDS)-0833, 2021). A site's number counts its element's sites in the structure's order."], "caution": "Some of these results are doubtful; see the notes after them.", "structure": {"cell": {"a": 7.092, "b": 13.987, "c": 7.402}, "sites": [["Y", "8d", 0.0111, 0.0974, 0.176], ["Sc", "4c", 0.3373, 0.25, 0.002], ["Sc", "8d", 0.1698, 0.1257, 0.6765], ["Si", "4c", 0.2138, 0.25, 0.3732], ["Si", "4c", 0.4664, 0.25, 0.6162], ["Si", "8d", 0.1578, 0.5388, 0.4645]], "relaxed_in": "r²SCAN", "starting_structure": "a guess, made by putting other elements into another crystal's structure, and relaxing or resizing it with learned potentials"}, "values": {"sites": {"Y": {"Vzz_1e21_V_per_m2": 4.3, "asymmetry": 0.07}, "Sc1": {"Vzz_1e21_V_per_m2": -2.28, "asymmetry": 0.88, "Vzz_axis": "towards a neighbouring Si", "isotope": "45Sc", "quadrupole_coupling_size_MHz": 12.1, "highest_NQR_line_MHz": 2.38}, "Sc2": {"Vzz_1e21_V_per_m2": -1.03, "asymmetry": 0.62, "Vzz_axis": "at 50° to its shortest bond (to Si)", "isotope": "45Sc", "quadrupole_coupling_size_MHz": 5.49, "highest_NQR_line_MHz": 1.13}, "Si1": {"Vzz_1e21_V_per_m2": 3.23, "asymmetry": 0.11}, "Si2": {"Vzz_1e21_V_per_m2": 2.4, "asymmetry": 0.12}, "Si3": {"Vzz_1e21_V_per_m2": 3.16, "asymmetry": 0.64}}}, "ground_state": {"method": "r²SCAN", "program": "dft", "energy_above_hull_meV_per_atom": 0, "magnetic_order": "none"}, "notes_on_the_results": {"notes": ["At Y, Si1, Si2 and Si3, a coarser mesh of k-points may change the gradient by up to a quarter, or by 0.04 × 10²¹ V/m² where it is small.", "Where the asymmetry is near 1, Vzz's sign and axis say little."]}, "run_times": {"this_property": ["r²SCAN single point with electric field gradients, 2 runs (36 atoms): 26 s (72 k-points) and 36 s (144 k-points) on 16 vCPUs (Intel Xeon)."]}}